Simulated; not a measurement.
{"formula": "ZrRuSi", "space_group": "P-62m", "property": "Bader charges", "method": {"name": "r²SCAN, with Bader's analysis of the density", "program": "our DFT code", "known_error": "In our tests on over 100 crystals, our DFT code's and VASP's mean charges of an element differed by 0.01 e in the median, and by about 0.3 e at most, in perchlorates, where our DFT code's match a calculation with all the electrons."}, "notes": ["Sites are numbered by element in the order of the structure's list, and are given only where an element's atoms differ by 0.05 e or more.", "A Bader charge is not an oxidation state: in a salt it's usually smaller, and in an alloy it also counts how the atoms share the space.", "Our own script averages the atoms' charges, and gives any maximum of the density on a bond between two like atoms of a non-metal or metalloid to those atoms.", "Electrons between the atoms, as in an electride, count as an atom's unless the density has a maximum there.", "The remaining notes are on the crystal's structure and ground state.", "A real form can lie above another if it is made at high pressure or temperature. DFT can also misrank two forms, as r²SCAN puts rutile above anatase, and hcp Co above bcc."], "structure": {"cell": {"a": 6.676, "c": 3.701}, "sites": [["Zr", "3f", 0.4146, 0, 0], ["Ru", "3g", 0.7558, 0, 0.5], ["Si", "1a", 0, 0, 0], ["Si", "2d", "1/3", "2/3", 0.5]], "relaxed_in": "r²SCAN", "starting_structure": "a measured one from the Crystallography Open Database"}, "values": {"mean_charges_e": {"Zr": 1.64, "Ru": -0.94, "Si": -0.7}, "charges_of_unlike_sites_e": {"Si1": 0.05, "Si2": -1.07}, "mean_basin_volumes_Å3": {"Zr": 13.1, "Ru": 18.6, "Si": 15.9}}, "ground_state": {"method": "r²SCAN", "program": "our DFT code", "energy_above_hull_meV_per_atom": 10, "magnetic_order": "none"}, "notes_on_the_results": {"notes": ["The remaining notes are on the crystal's structure and ground state.", "The crystal lies 10 meV per atom above another structure of this formula, one built by analogy with a form of HfRuSi, in space group Ima2."]}, "run_times": {"this_property": ["Our DFT code, r²SCAN single point with Bader charges (9 atoms, 832 k-points): 13 s on 4 vCPUs (AMD EPYC)."]}}